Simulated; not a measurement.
{"formula": "Cs3LiTi7O16", "space_group": "P1", "property": "point defect", "of": {"defect": "Li on Ti's site", "site": ["Ti", "1a", 0.2035, 0.0981, 0.6194]}, "method": {"name": "HSE06 supercell at one k-point, with the atoms held where r²SCAN left them after a search in PBEsol, and corrected for its size", "program": "VASP 6.6.1, with our DFT code for the band gap and the permittivities, and pydefect 0.10.1 for the correction", "known_error": "This sort of defect wasn't checked systematically, but donors' levels deeper than 0.1 eV were 0.3 eV from measured ones on average, and anion vacancies' 0.5 eV; it binds localised holes less deeply than our study in r²SCAN, by up to 2 eV in the widest gaps."}, "notes": ["Only the nearest neighbours are listed, so longer bonds may be left out.", "In such a compound of Ti, HSE06's gap may be too wide as well as too narrow, and the levels' depths err with it.", "The remaining notes are on the crystal's structure and ground state.", "In a wide-gap oxide of Ti, V, Nb, Ta, Mo or W, the gap in r²SCAN is typically 0 to 15% below the measured edge of absorption, by our tests."], "caution": "Some of these results are doubtful; see the notes after them.", "values": {"host_band_gap_eV": 4.56, "stable_charges": null, "transition_levels": [{"charges": "0/-3", "above_valence_band_eV": null, "below_conduction_band_eV": null}]}, "structure": {"cell": {"a": 7.06, "b": 7.089, "c": 8.819, "alpha": 103.73, "beta": 89.93, "gamma": 114.7}, "sites": [["Cs", "1a", 0, 0, 0], ["Cs", "1a", 0.311, 0.6888, 1.0077], ["Cs", "1a", 0.6946, 0.318, 1.0157], ["Li", "1a", 0.0445, 0.6405, 0.3747], ["Ti", "1a", -0.0431, 0.3567, 0.6179], ["Ti", "1a", 0.2035, 0.0981, 0.6194], ["Ti", "1a", 0.285, 0.3971, 0.3735], ["Ti", "1a", 0.449, 0.8498, 0.6183], ["Ti", "1a", 0.5464, 0.145, 0.3906], ["Ti", "1a", 0.7107, 0.6037, 0.6191], ["Ti", "1a", 0.803, 0.8811, 0.3741], ["O", "1a", 0.0545, 0.1639, 0.4429], ["O", "1a", 0.1521, 0.4391, 0.2325], ["O", "1a", 0.0967, 0.272, 0.752], ["O", "1a", 0.2063, 0.5736, 0.5653], ["O", "1a", 0.3134, 0.9241, 0.4522], ["O", "1a", 0.3347, 1.0096, 0.7559], ["O", "1a", 0.3989, 0.2137, 0.2563], ["O", "1a", 0.4502, 0.3349, 0.5756], ["O", "1a", 0.5532, 0.6628, 0.4389], ["O", "1a", 0.6023, 0.7772, 0.7509], ["O", "1a", 0.6567, 0.9834, 0.2566], ["O", "1a", 0.6967, 0.0887, 0.5751], ["O", "1a", 0.7976, 0.4111, 0.4523], ["O", "1a", 0.8911, 0.7357, 0.233], ["O", "1a", 0.8667, 0.5418, 0.7556], ["O", "1a", 0.9388, 0.8413, 0.565]], "relaxed_in": "r²SCAN", "starting_structure": "a guess, made by putting other elements into another crystal's structure, and relaxing or resizing it with learned potentials"}, "ground_state": {"method": "r²SCAN", "program": "our DFT code", "energy_above_hull_meV_per_atom": 0, "magnetic_order": "none"}, "notes_on_the_results": {"notes": ["Charges from +1 to −3 were calculated, in a supercell of 81 atoms whose images lie 10.3 Å apart. There, at one mean-value k-point, away from Γ, VASP relaxed 17 defect structures with PBEsol, and then, with r²SCAN, the best at each charge that the defect held. A relaxation stops, often at its first step in the second functional, once it is predicted to gain under 4 meV more in the first or 8 meV in the second, and that gain is counted. One that runs out of steps may have up to 50 meV left. The size correction (after Kumagai and Oba) uses a static permittivity of 9 to 55 by axis. Of three sites it is on the one that is lowest at a charge of −3, by 0.74 and 2.16 eV in PBEsol. Its other charges were started only there, and on another site its levels may differ. Of the seven sites that Ti has, only three were calculated.", "VASP then ran HSE06 on five of the defect's structures and on the perfect cell, with the atoms held. Those are the states that were stable in r²SCAN or might become so, and the hybrid hasn't tested any other charge. The valence-band top is the perfect cell's highest level, moved by r²SCAN's step from its k-point to the true top, and the gap of 4.6 eV is HSE06's by our DFT code.", "The study in r²SCAN has these doubts. The closed shell at a charge of −1 came out unstable beside a stable open one, from whose structure it wasn't started. So a lower form or spin of it may have been missed, and its energy and levels aren't settled. By this method a hole also traps itself in the perfect crystal, by 0.66 eV, so no more than the rest of its depth binds it to the defect. The hybrid ran only on its structures, so a level beside a charge of −1 isn't settled here either.", "As the Fermi level rises through the gap, the defect's charge seems to go from 0 to −3. (0/−3) isn't settled, and came out 1.48 eV above the valence-band top and 3.08 eV below the conduction-band bottom. It takes more than one electron at once (negative U), and there the charge −1 lies 0.14 eV higher and −2 lies 0.30 eV higher. No positive state was found to be stable in the gap.", "Counting from the valence-band top, the study from r²SCAN's energies, in the same gap, has (0/−2) at 1.32 eV; (−2/−3) at 1.37 eV. That study's energy at a charge of −2 isn't plain r²SCAN's, whose self-interaction tends to spread a carrier. The trapped hole's energy is taken from its orbital, as calculated in the same structure without that carrier. Not all of that study's levels are settled.", "At a charge of −3, it has 6 O at 2.06 to 2.30 Å, where Ti had 6 O at 1.88 to 2.12 Å. At a charge of 0, with one unpaired electron and 90% of the atoms' spin on two O, it has 5 O at 1.85 to 2.08 Å, where Ti had 6 O at 1.88 to 2.12 Å (of which 1 O is now 2.66 Å away), and lies 0.4 Å off the site, and one O atom has moved 0.9 Å off its site, and two O have formed a bond of 1.34 Å.", "At a charge of −2, HSE06 leaves a force of 1.3 eV/Å, net of any in the perfect cell, on an atom of a localised state that misses being stable by 0.30 eV, so that state might gain up to some tenths of an eV by relaxing. With self-interaction taken out, the study in r²SCAN traps a hole 1.37 eV from the valence-band top, at a charge of −2. Methods can differ by half an eV or more on such a carrier, even on one structure.", "The remaining notes are on the crystal's structure and ground state.", "The crystal's relaxation moved far from the starting structure."]}, "run_times": {"this_property": ["Our DFT code, r²SCAN single point (27 atoms, 24 k-points): 28 s on 4 vCPUs (Intel Xeon).", "Our DFT code, HSE06 single point with band energies (27 atoms, 18 k-points, bands at 4 k-points): 3.1 min on 16 vCPUs (Intel Xeon).", "Our DFT code, r²SCAN single point with band energies (27 atoms, 48 k-points, bands at 4 k-points): 10 s on 16 vCPUs (AMD EPYC).", "Our DFT code, r²SCAN DFPT Γ-point phonons, permittivity and Born charges with their ground state (27 atoms, 24 k-points, further k-points of its own for the field's response): 76 s on 16 vCPUs (AMD EPYC).", "pydefect, finite-size charge corrections, 32 runs: 2 to 7 s each on 4 vCPUs (AMD EPYC), summing to 2.0 min.", "Its runs, timed or not, include those on the perfect crystal, and the semilocal search for the defect's structures."]}}